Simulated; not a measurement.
{"formula": "TiCl3", "space_group": "C2/m", "property": "Bader charges", "method": {"name": "r²SCAN+U+rVV10 (U = 1.4 eV on Ti), with Bader's analysis of the density", "program": "our DFT code", "known_error": "In our tests on over 100 crystals, our DFT code's and VASP's mean charges of an element differed by 0.01 e in the median, and by about 0.3 e at most, in perchlorates, where our DFT code's match a calculation with all the electrons."}, "notes": ["A Bader charge is not an oxidation state: in a salt it's usually smaller, and in an alloy it also counts how the atoms share the space.", "Our own script averages the atoms' charges, and gives any maximum of the density on a bond between two like atoms of a non-metal or metalloid to those atoms.", "The remaining notes are on the crystal's structure and ground state.", "A measured crystal that otherwise matches it is reported with a distortion to a lower symmetry, which the calculated one lacks.", "In our tests on five chlorides and bromides, the gap in r²SCAN with a U was up to 1.5 eV too narrow.", "r²SCAN+U+rVV10 can choose the wrong magnetic order, or give one to a crystal that really has none.", "A U can give moments to a compound with one d electron that really has none, as it does the metal SrVO₃, and VO₂, whose ions really pair."], "caution": "The crystal's structure or ground state is in some doubt; see the notes after the results.", "structure": {"cell": {"a": 6.115, "b": 10.841, "c": 6.133, "beta": 107.6}, "sites": [["Ti", "4g", 0, 0.1607, 0], ["Cl", "4i", 0.2228, 0, 0.2433], ["Cl", "8j", 0.2461, 0.1764, 0.7653]], "relaxed_in": "r²SCAN+U+rVV10 (U = 1.4 eV on Ti)", "starting_structure": "a measured one from the Crystallography Open Database"}, "values": {"mean_charges_e": {"Ti": 1.92, "Cl": -0.64}, "mean_basin_volumes_Å3": {"Ti": 9.5, "Cl": 29.1}}, "ground_state": {"method": "r²SCAN+U+rVV10", "program": "our DFT code", "energy_above_hull_meV_per_atom": 0, "magnetic_order": "antiferromagnetic", "kind_of_order_is_decided_in_this_method": false}, "notes_on_the_results": {"notes": ["The remaining notes are on the crystal's structure and ground state.", "The crystal's relaxation began in space group C2/m with 24 atoms in the primitive cell, and ended within 0.03 Å of a smaller cell in that group.", "The magnetic order is undecided, since the lowest states are too close to rank with confidence."]}, "run_times": {"this_property": ["Our DFT code, r²SCAN+U+rVV10 single point with Bader charges (48 atoms, 36 k-points, spin-polarised): 82 s on 16 vCPUs (AMD EPYC)."]}}